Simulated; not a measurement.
{"formula": "ZrRh6Si4", "space_group": "P-6m2", "property": "optical response and colour of a metal", "method": {"name": "r²SCAN", "program": "dft", "known_error": "In our tests on 21 metals, its reflectance near 633 nm missed the measured one by 4 percentage points in the median, but by 19 to 28 in copper, TiN and AuAl₂, and in an earlier test by 38 in VN."}, "notes": ["The spectrum is that of independent particles, without local fields or spin–orbit coupling. The free electrons' damping isn't calculated, but taken as 0.1 eV. The transitions between bands are smeared by 0.1 eV, and their lifetimes, which would smooth peaks and dips, are left out.", "A reflectance is a flat surface's at normal incidence, and the colour is that of its mirror reflection in daylight. They and ε are means over polarisations. The film is free-standing and has that mean ε, and the sunlight is AM1.5G. The sphere is far smaller than the wavelength, and a value for a range is a mean over photon energy.", "The lowest plasmon is taken as the first energy at which ε₁ rises through zero with an ε₂ under 2, or under 5 if that zero is sharp. The strongest peak of energy loss can lie far higher. Over 8 eV ε₁ often grazes zero, so the plasmon can be many eV wide, and another zero could have counted. Its energy hasn't been tested against measurement."], "structure": {"cell": {"a": 6.932, "c": 3.716}, "sites": [["Zr", "1a", 0, 0, 0], ["Rh", "3j", 0.5325, 0.4675, 0], ["Rh", "3k", 0.1954, 0.8046, 0.5], ["Si", "1c", "1/3", "2/3", 0], ["Si", "3k", 0.8018, 0.1982, 0.5]], "relaxed_in": "r²SCAN", "starting_structure": "a calculated one, made by putting other elements into a structure from the Materials Project or the Crystallography Open Database and relaxing it with the learned potential PET-OMat"}, "values": {"unscreened_plasma_energy_of_free_electrons_eV": 3.33, "least_unscreened_plasma_energy_over_polarisations_eV": 3.07, "polarisation_of_plasmon_and_onset": "along c", "lowest_plasmon_eV": 19.43, "interband_onset_eV": null, "reflectance_percent": {"450 nm": 50, "550 nm": 50, "633 nm": 51, "650 nm": 52}, "permittivity_at_633_nm": {"ε1": 5.6, "ε2": 21}, "interband_ε2": {"0.5 eV": 33, "0.75 eV": 38, "1 eV": 29, "1.25 eV": 20, "1.5 eV": 28, "2 eV": 21, "3 eV": 16, "5 eV": 10}, "colour_CIELAB": {"L*": 76, "a*": 1, "b*": 1, "C*": 1}, "sunlight_absorbed_by_an_opaque_piece_percent": 46, "daylight_through_a_10_nm_film_percent": 22, "width_of_hyperbolic_range_eV": 0.0, "absorption_of_a_small_sphere_in_water_um2_per_um3": {"400 to 700 nm": 13, "700 to 1350 nm": 4.6}, "mean_interband_ε2_from_800_to_2500_nm": 29}, "ground_state": {"method": "r²SCAN", "program": "dft", "energy_above_hull_meV_per_atom": 0, "magnetic_order": "none"}, "notes_on_the_results": {"notes": ["The free electrons' plasma energy is 3.33 eV (3.1 across c and 3.8 along c). The plasmon is given for light polarised along c, where the crystal conducts best. That polarisation's ε₁ first rises through zero at 0.92 eV, but with an ε₂ of 18 that is too damped to count as a plasmon. The lowest zero that is sharp, or has little loss, is the plasmon at 19.43 eV.", "Up to 8 eV, the mean ε₂ of the transitions between bands has a local peak of 28 at 1.6 eV. For light polarised along c, the ε₂ of the transitions between bands is already over 1 at 0.3 eV, the lowest energy that is looked at, so no onset is given. A clear window, in which it stays under 1 just above the plasmon, is looked for only where the plasmon lies under 5 eV.", "The absorption of a small sphere of it in water has no strong, clear peak between 0.5 and 5 eV, but rises to 42 μm² per μm³ by 5 eV. The sphere's plasmon needs ε₁ near −3.5 and a small ε₂.", "From 5.14 eV to 5.98 eV, ε₁ is negative for one polarisation and positive for another, and that is the widest of several such stretches. But to count as hyperbolic it has to be larger in size than ε₂ in both, and no such range is 0.05 eV wide. Within that stretch it comes nearest at 5.36 eV, where ε is 1.5 + 9.7i across c and −1.2 + 9.5i along c."]}, "run_times": {"this_property": ["r²SCAN single point with independent-particle optics (11 atoms, 588 k-points, 152 bands, k·p interpolation between the k-points): 1.8 min on 4 vCPUs (AMD EPYC)."]}}